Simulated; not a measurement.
{"formula": "Fe3BO6", "space_group": "Pnma", "property": "Bader charges", "method": {"name": "r²SCAN+U (U = 2.5 eV on Fe), with Bader's analysis of the density", "program": "our DFT code", "known_error": "In our tests on over 100 crystals, our DFT code's and VASP's mean charges of an element differed by 0.01 e in the median, and by about 0.3 e at most, in perchlorates, where our DFT code's match a calculation with all the electrons."}, "notes": ["Sites are numbered by element in the order of the structure's list, and are given only where an element's atoms differ by 0.05 e or more.", "A Bader charge is not an oxidation state: in a salt it's usually smaller, and in an alloy it also counts how the atoms share the space.", "Our own script averages the atoms' charges, and gives any maximum of the density on a bond between two like atoms of a non-metal or metalloid to those atoms.", "The remaining notes are on the crystal's structure and ground state.", "In our tests on oxides, the gap in r²SCAN with a U missed measured ones by 0.5 eV on average, and was about as often too wide as too narrow.", "r²SCAN+U can choose the wrong magnetic order, or give one to a crystal that really has none."], "values": {"mean_charges_e": {"Fe": 1.93, "B": 2.42, "O": -1.37}, "charges_of_unlike_sites_e": {"O1": -1.5, "O2": -1.43, "O3": -1.2, "O4": -1.44}, "mean_basin_volumes_Å3": {"Fe": 7.7, "B": 1.2, "O": 12.0}}, "structure": {"cell": {"a": 10.06, "b": 8.549, "c": 4.474}, "sites": [["Fe", "4c", 0.0874, 0.25, 0.0256], ["Fe", "8d", 0.1288, 0.5646, 0.5195], ["B", "4c", 0.2827, 0.25, 0.5894], ["O", "4c", 0.2814, 0.25, 0.2684], ["O", "4c", 0.4189, 0.25, 0.7249], ["O", "8d", 0.0348, 0.0824, 0.2656], ["O", "8d", 0.2148, 0.1119, 0.7342]], "relaxed_in": "r²SCAN+U (U = 2.5 eV on Fe)", "starting_structure": "a measured one from the Crystallography Open Database"}, "ground_state": {"method": "r²SCAN+U", "program": "our DFT code", "energy_above_hull_meV_per_atom": 3, "magnetic_order": "antiferromagnetic"}, "run_times": {"this_property": ["Our DFT code, r²SCAN+U single point with Bader charges (40 atoms, 108 k-points, spin-polarised): 87 s on 16 vCPUs (AMD EPYC)."]}}